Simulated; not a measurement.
{"formula": "Mg2Al4Si5O18", "space_group": "Cccm", "property": "self-trapping of a carrier as a small polaron", "of": {"carrier": "electron"}, "method": {"name": "r²SCAN supercell at one k-point, searched from several distortions in PBEsol, with the carrier's self-interaction avoided by taking its energy from an orbital of the distorted, neutral cell and its forces from a run with a twentieth of it, and corrected for the cell's size", "program": "VASP 6.6.1, with our DFT code for the permittivities, and pydefect 0.10.1 for the correction", "known_error": "In 34 cases in oxides and halides, of which only three were free holes, it agreed with measurement on whether a carrier traps itself."}, "notes": ["The remaining notes are on the crystal's structure and ground state.", "The gap in r²SCAN is typically 20 to 30% too narrow, by our tests."], "caution": "The crystal's structure or ground state is in some doubt; see the notes after the results.", "values": {"trapping_energy_eV": null}, "structure": {"cell": {"a": 9.721, "b": 17.09, "c": 9.37}, "sites": [["Mg", "8h", 0, 0.1624, 0.25], ["Al", "8k", 0.25, 0.25, 0.25], ["Al", "8l", 0.1916, 0.0508, 0], ["Si", "4a", 0, 0, 0.25], ["Si", "8l", 0.0781, 0.3071, 0], ["Si", "8l", 0.2381, 0.6355, 0], ["O", "8l", 0.0797, 0.6648, 0], ["O", "8l", 0.1851, 0.3774, 0], ["O", "8l", 0.2499, 0.5435, 0], ["O", "16m", 0.0836, 0.0625, 0.1511], ["O", "16m", 0.1028, 0.2524, 0.1413], ["O", "16m", 0.189, 0.1737, 0.3584]], "relaxed_in": "r²SCAN", "starting_structure": "a calculated one from the Materials Project"}, "ground_state": {"method": "r²SCAN", "program": "our DFT code", "energy_above_hull_meV_per_atom": 0, "magnetic_order": "none"}, "notes_on_the_results": {"notes": ["The supercell has 116 atoms, and its images lie 9.7 Å apart. In that cell, at one mean-value k-point, away from Γ, VASP relaxed three starting distortions with PBEsol, in which none gave a state that counts as trapped, and then the likeliest of them with r²SCAN. In r²SCAN, at that k-point, the undistorted cell's lowest empty orbital is 74% on O, 11% on Al, 8% on Si and 6% on Mg, counting only what lies within spheres about the atoms, which would miss much of it if it is s-like. The electron's level is the energy of the lowest empty orbital of the distorted, neutral cell.", "Self-trapping energy: not settled, since the electron keeps mostly to one part of the cell, but no two atoms hold a fifth of its orbital, which is the least that counts as localised here.", "No starting structure that finished left the electron localised.", "The remaining notes are on the crystal's structure and ground state.", "Learned potentials relaxed some other structures of this formula and put them higher, and DFT didn't calculate them, so one may still be lower."]}, "run_times": {"this_property": ["Our DFT code, r²SCAN single point (58 atoms, 16 k-points): 33 s on 4 vCPUs (AMD EPYC).", "Our DFT code, r²SCAN DFPT Γ-point phonons, permittivity and Born charges with their ground state (58 atoms, 16 k-points, further k-points of its own for the field's response): 4.8 min on 16 vCPUs (AMD EPYC).", "pydefect, finite-size charge corrections: 3 s on 4 vCPUs (Intel Xeon)."]}}